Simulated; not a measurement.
{"series": "Responses to fields and strains: ZnO with n Cd on cation sites, in a cell of 48 formula units, as a film at -3% strain", "what_changes": "the number n", "about": "These values are gathered from the members' own records, and the series may have further members that aren't given here. A pair of members is compared in the methods that have both. The methods disagree on it if two put it in opposite orders, each by more than any stated margin, and it's otherwise too close to tell if one is within that margin. Signs are counted likewise. A percentage is null where the mean size is within the margin. Agreement between methods doesn't show that they're right.", "quantities": [{"quantity": "the wurtzite phase's static permittivity along c", "methods_and_checks": ["DFT, for one domain at 0 K, from structures that the learned potential PET-MAD proposed. Each functional has its own relaxations. Against measurements, the static permittivity of stress-free cells in r²SCAN+rVV10 had errors of +12 to +18% (2 values) in ZnO and its alloys."], "members": [{"member": "n = 0 (Zn48O48)", "r²SCAN+rVV10": 8.94, "r²SCAN": 9.05, "PBEsol": 10.27, "LDA": 9.55}, {"member": "n = 4 (Zn44Cd4O48)", "note": "Its own record lists a doubt. In PBEsol and LDA the wurtzite phase's gap is under 0.6 eV, where a functional's error in the gap can weigh heavily on the responses.", "r²SCAN+rVV10": 9.29, "r²SCAN": 9.4, "PBEsol": 10.83, "LDA": 10.08}, {"member": "n = 12 (Zn36Cd12O48)", "r²SCAN+rVV10": 10.02, "r²SCAN": 10.1}], "agreement": {"margin": 0.05, "all methods": {"on_each_member's_sign": {"agree": 3, "disagree": 0}, "on_each_pair's_order": {"agree": 3, "disagree": 0}}, "r²SCAN against r²SCAN+rVV10": {"on_each_member's_sign": {"agree": 3, "disagree": 0}, "on_each_pair's_order": {"agree": 3, "disagree": 0}, "mean_difference": 0.1, "mean_absolute_difference_as_percent_of_the_mean_size": 1.1, "mean_absolute_difference_in_changes_between_members_as_percent_of_their_mean_size": 2.8}, "PBEsol against r²SCAN+rVV10": {"on_each_member's_sign": {"agree": 2, "disagree": 0}, "on_each_pair's_order": {"agree": 1, "disagree": 0}, "mean_difference": 1.44, "mean_absolute_difference_as_percent_of_the_mean_size": 15.7, "mean_absolute_difference_in_changes_between_members_as_percent_of_their_mean_size": 60.0}, "LDA against r²SCAN+rVV10": {"on_each_member's_sign": {"agree": 2, "disagree": 0}, "on_each_pair's_order": {"agree": 1, "disagree": 0}, "mean_difference": 0.7, "mean_absolute_difference_as_percent_of_the_mean_size": 7.7, "mean_absolute_difference_in_changes_between_members_as_percent_of_their_mean_size": 51.4}}}, {"quantity": "the wurtzite phase's e33, in C/m²", "methods_and_checks": ["DFT, for one domain at 0 K, from structures that the learned potential PET-MAD proposed. Each functional has its own relaxations. Against measurements, the constants e of stress-free cells in r²SCAN+rVV10 had errors of +9 to +43% (3 values) in ZnO and its alloys."], "members": [{"member": "n = 0 (Zn48O48)", "r²SCAN+rVV10": 1.0, "r²SCAN": 0.95, "PBEsol": 0.94, "LDA": 1.02}, {"member": "n = 4 (Zn44Cd4O48)", "note": "Its own record lists a doubt. In PBEsol and LDA the wurtzite phase's gap is under 0.6 eV, where a functional's error in the gap can weigh heavily on the responses.", "r²SCAN+rVV10": 1.02, "r²SCAN": 0.96, "PBEsol": 0.96, "LDA": 1.04}, {"member": "n = 12 (Zn36Cd12O48)", "r²SCAN+rVV10": 1.08, "r²SCAN": 1.01}], "agreement": {"margin": 0.015, "all methods": {"on_each_member's_sign": {"agree": 3, "disagree": 0}, "on_each_pair's_order": {"agree": 2, "disagree": 0, "too_close_to_tell": 1}}, "r²SCAN against r²SCAN+rVV10": {"on_each_member's_sign": {"agree": 3, "disagree": 0}, "on_each_pair's_order": {"agree": 2, "disagree": 0, "too_close_to_tell": 1}, "mean_difference": -0.06, "mean_absolute_difference_as_percent_of_the_mean_size": 5.8, "mean_absolute_difference_in_changes_between_members_as_percent_of_their_mean_size": 25.0}, "PBEsol against r²SCAN+rVV10": {"on_each_member's_sign": {"agree": 2, "disagree": 0}, "on_each_pair's_order": {"agree": 1, "disagree": 0}, "mean_difference": -0.06, "mean_absolute_difference_as_percent_of_the_mean_size": 5.9, "mean_absolute_difference_in_changes_between_members_as_percent_of_their_mean_size": 0.0}, "LDA against r²SCAN+rVV10": {"on_each_member's_sign": {"agree": 2, "disagree": 0}, "on_each_pair's_order": {"agree": 1, "disagree": 0}, "mean_difference": 0.02, "mean_absolute_difference_as_percent_of_the_mean_size": 2.0, "mean_absolute_difference_in_changes_between_members_as_percent_of_their_mean_size": 0.0}}}, {"quantity": "the wurtzite phase's d33 with its plane clamped, in pm/V", "methods_and_checks": ["DFT, for one domain at 0 K, from structures that the learned potential PET-MAD proposed. Each functional has its own relaxations. Against measurements, the constants d of stress-free cells in r²SCAN+rVV10 had errors of +71 to +122% (2 values) in ZnO and its alloys."], "members": [{"member": "n = 0 (Zn48O48)", "r²SCAN+rVV10": 3.45, "r²SCAN": 3.31, "PBEsol": 3.38, "LDA": 3.31}, {"member": "n = 4 (Zn44Cd4O48)", "note": "Its own record lists a doubt. In PBEsol and LDA the wurtzite phase's gap is under 0.6 eV, where a functional's error in the gap can weigh heavily on the responses.", "r²SCAN+rVV10": 3.72, "r²SCAN": 3.56, "PBEsol": 3.62, "LDA": 3.56}, {"member": "n = 12 (Zn36Cd12O48)", "r²SCAN+rVV10": 4.37, "r²SCAN": 4.18}], "agreement": {"margin": 0.05, "all methods": {"on_each_member's_sign": {"agree": 3, "disagree": 0}, "on_each_pair's_order": {"agree": 3, "disagree": 0}}, "r²SCAN against r²SCAN+rVV10": {"on_each_member's_sign": {"agree": 3, "disagree": 0}, "on_each_pair's_order": {"agree": 3, "disagree": 0}, "mean_difference": -0.163, "mean_absolute_difference_as_percent_of_the_mean_size": 4.2, "mean_absolute_difference_in_changes_between_members_as_percent_of_their_mean_size": 5.4}, "PBEsol against r²SCAN+rVV10": {"on_each_member's_sign": {"agree": 2, "disagree": 0}, "on_each_pair's_order": {"agree": 1, "disagree": 0}, "mean_difference": -0.085, "mean_absolute_difference_as_percent_of_the_mean_size": 2.4, "mean_absolute_difference_in_changes_between_members_as_percent_of_their_mean_size": 11.1}, "LDA against r²SCAN+rVV10": {"on_each_member's_sign": {"agree": 2, "disagree": 0}, "on_each_pair's_order": {"agree": 1, "disagree": 0}, "mean_difference": -0.15, "mean_absolute_difference_as_percent_of_the_mean_size": 4.2, "mean_absolute_difference_in_changes_between_members_as_percent_of_their_mean_size": 7.4}}}, {"quantity": "the wurtzite phase's thickness coupling kt², in %", "methods_and_checks": ["DFT, for one domain at 0 K, from structures that the learned potential PET-MAD proposed. Each functional has its own relaxations. This quantity wasn't checked against measurements in ZnO."], "members": [{"member": "n = 0 (Zn48O48)", "r²SCAN+rVV10": 4.2, "r²SCAN": 3.8, "PBEsol": 3.4, "LDA": 3.8}, {"member": "n = 4 (Zn44Cd4O48)", "note": "Its own record lists a doubt. In PBEsol and LDA the wurtzite phase's gap is under 0.6 eV, where a functional's error in the gap can weigh heavily on the responses.", "r²SCAN+rVV10": 4.4, "r²SCAN": 4.0, "PBEsol": 3.5, "LDA": 4.0}, {"member": "n = 12 (Zn36Cd12O48)", "r²SCAN+rVV10": 5.0, "r²SCAN": 4.5}], "agreement": {"margin": 0.15, "all methods": {"on_each_member's_sign": {"agree": 3, "disagree": 0}, "on_each_pair's_order": {"agree": 2, "disagree": 0, "too_close_to_tell": 1}}, "r²SCAN against r²SCAN+rVV10": {"on_each_member's_sign": {"agree": 3, "disagree": 0}, "on_each_pair's_order": {"agree": 3, "disagree": 0}, "mean_difference": -0.433, "mean_absolute_difference_as_percent_of_the_mean_size": 9.6, "mean_absolute_difference_in_changes_between_members_as_percent_of_their_mean_size": 12.5}, "PBEsol against r²SCAN+rVV10": {"on_each_member's_sign": {"agree": 2, "disagree": 0}, "on_each_pair's_order": {"agree": 0, "disagree": 0, "too_close_to_tell": 1}, "mean_difference": -0.85, "mean_absolute_difference_as_percent_of_the_mean_size": 19.8, "mean_absolute_difference_in_changes_between_members_as_percent_of_their_mean_size": 50.0}, "LDA against r²SCAN+rVV10": {"on_each_member's_sign": {"agree": 2, "disagree": 0}, "on_each_pair's_order": {"agree": 1, "disagree": 0}, "mean_difference": -0.4, "mean_absolute_difference_as_percent_of_the_mean_size": 9.3, "mean_absolute_difference_in_changes_between_members_as_percent_of_their_mean_size": 0.0}}}, {"quantity": "the wurtzite phase's C33, in GPa", "methods_and_checks": ["DFT, for one domain at 0 K, from structures that the learned potential PET-MAD proposed. Each functional has its own relaxations. Against measurements, the stiffness of stress-free cells in r²SCAN+rVV10 had errors of −19 to +14% (5 values) in ZnO and its alloys."], "members": [{"member": "n = 0 (Zn48O48)", "r²SCAN+rVV10": 290.0, "r²SCAN": 286.0, "PBEsol": 279.0, "LDA": 308.0}, {"member": "n = 4 (Zn44Cd4O48)", "note": "Its own record lists a doubt. In PBEsol and LDA the wurtzite phase's gap is under 0.6 eV, where a functional's error in the gap can weigh heavily on the responses.", "r²SCAN+rVV10": 275.0, "r²SCAN": 270.0, "PBEsol": 265.0, "LDA": 292.0}, {"member": "n = 12 (Zn36Cd12O48)", "r²SCAN+rVV10": 246.0, "r²SCAN": 243.0}], "agreement": {"margin": 1.5, "all methods": {"on_each_member's_sign": {"agree": 3, "disagree": 0}, "on_each_pair's_order": {"agree": 3, "disagree": 0}}, "r²SCAN against r²SCAN+rVV10": {"on_each_member's_sign": {"agree": 3, "disagree": 0}, "on_each_pair's_order": {"agree": 3, "disagree": 0}, "mean_difference": -4.0, "mean_absolute_difference_as_percent_of_the_mean_size": 1.5, "mean_absolute_difference_in_changes_between_members_as_percent_of_their_mean_size": 4.5}, "PBEsol against r²SCAN+rVV10": {"on_each_member's_sign": {"agree": 2, "disagree": 0}, "on_each_pair's_order": {"agree": 1, "disagree": 0}, "mean_difference": -10.5, "mean_absolute_difference_as_percent_of_the_mean_size": 3.7, "mean_absolute_difference_in_changes_between_members_as_percent_of_their_mean_size": 6.7}, "LDA against r²SCAN+rVV10": {"on_each_member's_sign": {"agree": 2, "disagree": 0}, "on_each_pair's_order": {"agree": 1, "disagree": 0}, "mean_difference": 17.5, "mean_absolute_difference_as_percent_of_the_mean_size": 6.2, "mean_absolute_difference_in_changes_between_members_as_percent_of_their_mean_size": 6.7}}}]}